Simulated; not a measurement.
{"formula": "CuInS2", "space_group": "I-42d", "property": "shifts of the vibrations at Γ with pressure", "method": {"name": "harmonic modes at Γ, from force constants by perturbation theory in r²SCAN, in cells with 1% less and more volume, with the shape and atoms relaxed", "program": "The DFT code, with our own scripts for the modes and their slopes", "known_error": "In our tests on 14 insulators without moments, half of 62 measured slopes, all under 10 cm⁻¹ per GPa, were met within 0.4, and nine in ten within 1.1."}, "notes": ["A Grüneisen parameter is −d ln ν/d ln V, and a slope is that times the frequency over the bulk modulus, both at zero pressure and 0 K.", "In our tests, two codes' Grüneisen parameters differed by up to 0.15 for lines above 170 cm⁻¹, and mostly by up to 0.4 for those from 90 to 150, and none under 90 was compared. For a line near 90 cm⁻¹ that pressure softens fast, they were −5.9 and −4.4.", "Polar modes are taken at their transverse frequencies.", "The remaining notes are on the crystal's structure and ground state.", "r²SCAN puts Cu's and Ag's filled d levels too high, so such a compound's gap is typically 0.6 to 1.1 eV too narrow, and can close."], "structure": {"cell": {"a": 5.522, "c": 11.131}, "sites": [["Cu", "4a", 0, 0, 0], ["In", "4b", 0, 0, 0.5], ["S", "8d", 0.2217, 0.25, 0.125]], "relaxed_in": "r²SCAN", "starting_structure": "a measured one from the Crystallography Open Database"}, "values": {"highest_mode_slope_cm-1_per_GPa": 6.8, "highest_mode_gruneisen_parameter": 1.57, "least_gruneisen_parameter_of_modes_from_50_cm-1": -0.7, "modes": [{"frequency_cm-1": 72, "symmetry": "E", "allowed_in": "Raman and infrared", "gruneisen_parameter": -0.7, "slope_cm-1_per_GPa": -0.6, "kinetic_energy_and_motion": "Cu 61%, In 26%"}, {"frequency_cm-1": 80, "symmetry": "B2", "allowed_in": "Raman and infrared", "gruneisen_parameter": 0.3, "slope_cm-1_per_GPa": 0.3, "kinetic_energy_and_motion": "Cu 53%, In 36%"}, {"frequency_cm-1": 87, "symmetry": "E", "allowed_in": "Raman and infrared", "gruneisen_parameter": -0.1, "slope_cm-1_per_GPa": -0.1, "kinetic_energy_and_motion": "In 58%, Cu 30%"}, {"frequency_cm-1": 93, "symmetry": "B1", "allowed_in": "Raman", "gruneisen_parameter": 0.7, "slope_cm-1_per_GPa": 0.9, "kinetic_energy_and_motion": "Cu 50%, In 40%"}, {"frequency_cm-1": 137, "symmetry": "E", "allowed_in": "Raman and infrared", "gruneisen_parameter": 2.3, "slope_cm-1_per_GPa": 4.3, "kinetic_energy_and_motion": "Cu 67%, In 29%"}, {"frequency_cm-1": 153, "symmetry": "B1", "allowed_in": "Raman", "gruneisen_parameter": 1.8, "slope_cm-1_per_GPa": 3.8, "kinetic_energy_and_motion": "Cu 49%, In 48%"}, {"frequency_cm-1": 230, "symmetry": "B2", "allowed_in": "Raman and infrared", "gruneisen_parameter": 2.76, "slope_cm-1_per_GPa": 8.6, "kinetic_energy_and_motion": "S 74%, Cu 19%; stretches Cu–S"}, {"frequency_cm-1": 240, "symmetry": "E", "allowed_in": "Raman and infrared", "gruneisen_parameter": 2.47, "slope_cm-1_per_GPa": 8.1, "kinetic_energy_and_motion": "S 78%; stretches Cu–S"}, {"frequency_cm-1": 279, "symmetry": "A2", "allowed_in": "neither Raman nor infrared", "gruneisen_parameter": 1.91, "slope_cm-1_per_GPa": 7.2, "kinetic_energy_and_motion": "S 100%; stretches Cu–S"}, {"frequency_cm-1": 287, "symmetry": "A1", "allowed_in": "Raman", "gruneisen_parameter": 1.57, "slope_cm-1_per_GPa": 6.1, "kinetic_energy_and_motion": "S 100%"}, {"frequency_cm-1": 292, "symmetry": "E", "allowed_in": "Raman and infrared", "gruneisen_parameter": 1.73, "slope_cm-1_per_GPa": 6.8, "kinetic_energy_and_motion": "S 81%, In 16%; stretches Cu–S"}, {"frequency_cm-1": 311, "symmetry": "E", "allowed_in": "Raman and infrared", "gruneisen_parameter": 1.35, "slope_cm-1_per_GPa": 5.7, "kinetic_energy_and_motion": "S 86%"}, {"frequency_cm-1": 317, "symmetry": "A2", "allowed_in": "neither Raman nor infrared", "gruneisen_parameter": 1.23, "slope_cm-1_per_GPa": 5.3, "kinetic_energy_and_motion": "S 100%"}, {"frequency_cm-1": 318, "symmetry": "B2", "allowed_in": "Raman and infrared", "gruneisen_parameter": 1.41, "slope_cm-1_per_GPa": 6.1, "kinetic_energy_and_motion": "S 89%"}, {"frequency_cm-1": 320, "symmetry": "B1", "allowed_in": "Raman", "gruneisen_parameter": 1.57, "slope_cm-1_per_GPa": 6.8, "kinetic_energy_and_motion": "S 88%"}], "bulk_modulus_GPa": 74, "percent_change_of_axes_for_1_percent_of_volume": {"a": 0.35, "c": 0.31}}, "measured": ["The measured highest infrared-active phonon that isn't an LO mode is 328 cm⁻¹, by infrared spectroscopy (quoted by Syrbu et al., Fizika i Tekhnika Poluprovodnikov, 1997).", "A measured frequency includes anharmonicity, which a harmonic one leaves out, and a mode that the measurement doesn't see can lie higher.", "Measured: bulk modulus 75 GPa."], "ground_state": {"method": "r²SCAN", "program": "dft", "energy_above_hull_meV_per_atom": 0, "magnetic_order": "none"}, "notes_on_the_results": {"notes": ["A separate calculation of its harmonic spectrum, by frozen waves, found no imaginary mode at its own wavevectors."]}, "run_times": {"this_property": ["r²SCAN relaxation in a fixed cell, 5 runs (8 atoms, 245 k-points): from 15 s (1 step) to 25 s (3 steps) on 4 vCPUs (AMD EPYC), summing to 97 s.", "r²SCAN DFPT Γ-point phonons with their ground state, 3 runs (8 atoms, 245 k-points): 28 to 33 s each on 16 vCPUs (AMD EPYC), summing to 93 s.", "Together these used 31 vCPU-minutes."]}}